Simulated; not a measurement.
{"formula": "Hf6Rh5Pd", "space_group": "Immm", "property": "optical response and colour of a metal", "method": {"name": "r²SCAN", "program": "dft", "known_error": "In our tests on 21 metals, its reflectance near 633 nm missed the measured one by 4 percentage points in the median, but by 19 to 28 in copper, TiN and AuAl₂, and in an earlier test by 38 in VN."}, "notes": ["The spectrum is that of independent particles, without local fields or spin–orbit coupling. The free electrons' damping isn't calculated, but taken as 0.1 eV. The transitions between bands are smeared by 0.1 eV, and their lifetimes, which would smooth peaks and dips, are left out.", "A reflectance is a flat surface's at normal incidence, and the colour is that of its mirror reflection in daylight. They and ε are means over polarisations. The film is free-standing and has that mean ε, and the sunlight is AM1.5G. The sphere is far smaller than the wavelength, and a value for a range is a mean over photon energy. The dip is the lowest clear local minimum from 390 to 750 nm, and its place is only rough.", "The lowest plasmon is taken as the first energy at which ε₁ rises through zero with an ε₂ under 2, or under 5 if that zero is sharp. The strongest peak of energy loss can lie far higher. Over 8 eV ε₁ often grazes zero, so the plasmon can be many eV wide, and another zero could have counted. Its energy hasn't been tested against measurement."], "structure": {"cell": {"a": 4.571, "b": 6.585, "c": 13.885}, "sites": [["Hf", "4g", 0, 0.25, 0], ["Hf", "8l", 0, 0.2481, 0.3328], ["Rh", "2b", 0, 0.5, 0.5], ["Rh", "4i", 0, 0, 0.1598], ["Rh", "4j", 0.5, 0, 0.322], ["Pd", "2c", 0.5, 0.5, 0]], "relaxed_in": "r²SCAN", "starting_structure": "a calculated one from the Alexandria database"}, "values": {"unscreened_plasma_energy_of_free_electrons_eV": 4.72, "least_unscreened_plasma_energy_over_polarisations_eV": 3.79, "polarisation_of_plasmon_and_onset": "along b", "lowest_plasmon_eV": 12.27, "interband_onset_eV": null, "reflectance_percent": {"450 nm": 29, "550 nm": 41, "633 nm": 60, "650 nm": 61}, "permittivity_at_633_nm": {"ε1": -6.5, "ε2": 9.0}, "dip_in_reflectance": {"wavelength_nm": 480, "reflectance_percent": 29}, "interband_ε2": {"0.5 eV": 165, "0.75 eV": 52, "1 eV": 23, "1.25 eV": 14, "1.5 eV": 12, "2 eV": 8.1, "3 eV": 7.8, "5 eV": 13}, "plasmonic_quality_−ε1/ε2_at_633_nm": 0.72, "colour_CIELAB": {"L*": 72, "a*": 14, "b*": 18, "C*": 23}, "sunlight_absorbed_by_an_opaque_piece_percent": 37, "daylight_through_a_10_nm_film_percent": 51, "width_of_hyperbolic_range_eV": 0.0, "absorption_of_a_small_sphere_in_water_um2_per_um3": {"400 to 700 nm": 23, "700 to 1350 nm": 5.4}, "mean_interband_ε2_from_800_to_2500_nm": 40}, "ground_state": {"method": "r²SCAN", "program": "dft", "energy_above_hull_meV_per_atom": 69, "magnetic_order": "none"}, "notes_on_the_results": {"notes": ["The free electrons' plasma energy is 4.72 eV (4.0 along a, 6.0 along b and 3.8 along c). The plasmon is given for light polarised along b, where the crystal conducts best. That polarisation's ε₁ first rises through zero at 2.34 eV, but with an ε₂ of 5.7 that is too damped to count as a plasmon. The lowest zero that is sharp, or has little loss, is the plasmon at 12.27 eV.", "Up to 8 eV, the mean ε₂ of the transitions between bands has a local peak of 17 at 4.4 eV. For light polarised along b, the ε₂ of the transitions between bands is already over 1 at 0.3 eV, the lowest energy that is looked at, so no onset is given. A clear window, in which it stays under 1 just above the plasmon, is looked for only where the plasmon lies under 5 eV.", "At 633 nm, depending on the polarisation, it reflects 59% along a, 58% along b and 62% along c, a contrast of 5 points by the unrounded values.", "Between 0.5 and 5 eV, a small sphere of it in water absorbs with its most prominent peak at 2.23 eV, where its cross-section for each volume is 36 μm² per μm³ and ε is −2.6 + 6.3i for the polarisation that absorbs most. The sphere's plasmon needs ε₁ near −3.5 and a small ε₂.", "From 4.60 eV to 5.04 eV, ε₁ is negative for one polarisation and positive for another, and that is the widest of several such stretches. But to count as hyperbolic it has to be larger in size than ε₂ in both, and no such range is 0.05 eV wide. Within that stretch it comes nearest at 4.92 eV, where ε is −2.0 + 14i along a, 0.60 + 14i along b and −0.44 + 12i along c.", "The remaining notes are on the crystal's structure and ground state.", "The crystal's relaxation began in space group C2/m with 12 atoms in the primitive cell, and ended within 0.03 Å of the higher symmetry of space group Immm."]}, "run_times": {"this_property": ["r²SCAN single point with independent-particle optics (12 atoms, 320 k-points, 160-point k-mesh for the optics, 255 bands, k·p interpolation between the k-points): 69 s on 16 vCPUs (AMD EPYC)."]}}